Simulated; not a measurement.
{"formula": "Pt2SbTe3", "space_group": "P-3m1", "property": "electric field gradients and quadrupole couplings", "method": {"name": "r²SCAN+rVV10", "program": "dft", "known_error": "These runs use's own PAW data, which differ from the ground state's."}, "notes": ["The gradients are for atoms at rest. Vzz is the tensor's principal value of largest size. A coupling is the size of eQVzz/h, for the isotope's tabulated quadrupole moment Q (Stone, IAEA, INDC(NDS)-0833, 2021). A site's number counts its element's sites in the structure's order.", "Spin–orbit coupling is left out, which can move the gradients at and beside Pt, Sb and Te. In our tests it moved some heavy elements' by next to nothing, and Bi's in Bi₂Se₃ by over half."], "caution": "Some of these results are doubtful; see the notes after them.", "values": {"sites": {"Pt1": {"Vzz_1e21_V_per_m2": 6.67, "asymmetry": 0.0, "Vzz_axis": "along c"}, "Pt2": {"Vzz_1e21_V_per_m2": 8.99, "asymmetry": 0.75, "Vzz_axis": "at 55° to its shortest bond (to Te)"}, "Sb": {"Vzz_1e21_V_per_m2": 12.7, "asymmetry": 0.0, "isotope": "121Sb", "quadrupole_coupling_size_MHz": 167, "highest_NQR_line_MHz": 50.0}, "Te": {"Vzz_1e21_V_per_m2": 2.41, "asymmetry": 0.9}}}, "structure": {"cell": {"a": 8.087, "c": 5.18}, "sites": [["Pt", "1a", 0, 0, 0], ["Pt", "3e", 0.5, 0, 0], ["Sb", "2d", "1/3", "2/3", 0.2723], ["Te", "6i", 0.1702, 0.8298, 0.7433]], "relaxed_in": "r²SCAN+rVV10", "starting_structure": "a calculated one from the Alexandria database"}, "ground_state": {"method": "r²SCAN+rVV10", "program": "dft", "energy_above_hull_meV_per_atom": 42, "magnetic_order": "none"}, "notes_on_the_results": {"notes": ["By Löwdin's projections in the DFT code, Pt1's d orbitals hold 8.97 electrons, and dxy + dx²−y² − (dxz + dyz)/2 − dz² is −0.07, with z along the axis of Vzz; Pt2's d orbitals hold 8.94 electrons, and dxy + dx²−y² − (dxz + dyz)/2 − dz² is −0.01, with z along the axis of Vzz. These counts move charge from anions to cations, so they compare only between sites with like neighbours, and to about 0.03 electron. A positive imbalance makes Vzz more positive, but uneven p orbitals, which aren't counted, often outweigh it.", "The gradient at Pt1 and Pt2 is what is left of large parts that cancel.", "At Sb and Te, a coarser mesh of k-points may change the gradient by up to a quarter, or by 0.04 × 10²¹ V/m² where it is small.", "We haven't compared a gradient at Pt1 and Pt2 with measurement, so the known error doesn't cover it.", "Where the asymmetry is near 1, Vzz's sign and axis say little."]}, "run_times": {"this_property": ["r²SCAN+rVV10 single point with electric field gradients (12 atoms, 768 k-points): 85 s on 4 vCPUs (Intel Xeon).", "r²SCAN+rVV10 single point with electric field gradients on a coarser k-mesh as a check (12 atoms, 288 k-points): 29 s on 4 vCPUs (Intel Xeon).", "r²SCAN+rVV10 single point (12 atoms, 288 k-points): 15 s on 16 vCPUs (AMD EPYC).", "Together these used 12 vCPU-minutes."]}}